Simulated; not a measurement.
{"formula": "TlBaI3", "space_group": "R-3", "property": "orbital make-up of the electronic states", "method": {"name": "r²SCAN+rVV10, with Löwdin's projections of the states", "program": "our DFT code", "known_error": "In our tests on 61 crystals, our DFT code and VASP agreed within 0.05 eV on a centre and 1 point on a share nine times in ten, but another choice of orbitals often changes a share by 10 to 60% of itself, and typically moves a centre by 0.1 eV, or by 0.3 for an early metal's d and 0.7 for a metal's p."}, "notes": ["Our DFT code projects the states on free atoms' orbitals, made orthogonal by Löwdin's method, and our own script averages over energy, so counts and shares are approximate.", "A shell's centre is the mean energy of the middle 80% of its filled states, over all its element's atoms, and its marks are the means around their 10% and 90% points. Its count includes its share of the bonds, so a formally empty shell has one too.", "Energies are from the valence-band top, and states are counted down to −17 eV. A shell may have gaps between its marks, so its centre is a mean and needn't be a level. Weight in a distant band can pull a mark far out, and the centre too.", "The shares of the highest filled and the lowest empty state are means over any states that are degenerate with them. Those within 0.3 eV can differ, since a flatter band nearby can outweigh that state.", "The rest of the states lies in shells that aren't named, such as most elements' outer s, or in no orbital, as between the atoms. Most metals' empty p shells aren't projected on, so their neighbours' counts and shares take in part of that weight.", "The empty d shell of Ba is projected on for the shares, and not for the counts.", "The d shell of Ba is wide enough to take in part of the neighbours' states, so its weight in the filled states can be too high.", "These states are calculated without spin–orbit coupling, which would split Ba 5p, I 5p and Tl 6p.", "The remaining notes are on the crystal's structure and ground state.", "Without spin–orbit coupling, the gap in r²SCAN+rVV10 of a halide of Tl or Pb is typically about 10% too narrow.", "With spin–orbit coupling a gap in r²SCAN+rVV10 is usually too narrow, so it needn't be nearer the real one than the gap without."], "caution": "The crystal's structure or ground state is in some doubt; see the notes after the results.", "structure": {"cell": {"a": 8.89, "c": 21.934}, "sites": [["Tl", "6c", 0, 0, 0.1389], ["Ba", "6c", 0, 0, 0.3499], ["I", "18f", 0.0194, 0.302, 0.246]], "relaxed_in": "r²SCAN+rVV10", "starting_structure": "a calculated one, made by putting other elements into a structure from the Materials Project or the Crystallography Open Database and relaxing it with the learned potential PET-OMat"}, "values": {"filled_shells": {"Tl 6s": {"electrons_per_atom": 2.0, "centre_eV": -3.82, "lower_mark_eV": -4.6, "upper_mark_eV": -0.4}, "Tl 6p": {"electrons_per_atom": 0.9, "centre_eV": null, "lower_mark_eV": null, "upper_mark_eV": -1.2}, "Ba 5p": {"electrons_per_atom": 6.0, "centre_eV": -12.45, "lower_mark_eV": -12.7, "upper_mark_eV": -11.4}, "I 5p": {"electrons_per_atom": 5.6, "centre_eV": -1.3, "lower_mark_eV": -2.2, "upper_mark_eV": -0.6}}, "shares_within_0.3_eV_of_the_valence_band_top_percent": {"I 5p": 77, "Tl 6s": 19, "Ba 5d": 2, "the rest": 1}, "shares_within_0.3_eV_of_the_conduction_band_bottom_percent": {"Tl 6p": 62, "Ba 5d": 18, "I 5p": 6, "the rest": 15}, "shares_of_the_highest_filled_state_percent": {"I 5p": 80, "Tl 6s": 19, "the rest": 1}, "shares_of_the_lowest_empty_state_percent": {"Tl 6p": 73, "I 5p": 6, "Ba 5d": 1, "the rest": 20}}, "ground_state": {"method": "r²SCAN+rVV10", "program": "our DFT code", "energy_above_hull_meV_per_atom": 87, "magnetic_order": "none"}, "notes_on_the_results": {"notes": ["Part of Tl 6p lies far down, among the s bands, which pull its lower mark down to −11.5 eV, and can pull its centre too, which comes out at −3.26 eV, so neither is given as a value.", "The highest energy at which Ba 5p holds most of the states is −12.33 eV, and the next band begins 0.60 eV above that.", "The remaining notes are on the crystal's structure and ground state.", "Another structure of this formula, one built by analogy with a form of KBaI₃, in space group Pnma, lies 71 meV per atom below the crystal."]}, "run_times": {"this_property": ["Our DFT code, r²SCAN+rVV10 single point with density of states, 2 runs (10 atoms, 4×4×4 k-mesh, 8×8×8 k-mesh for the density of states): 37 to 74 s each on 16 vCPUs (Intel Xeon).", "Of these, the runs added for the analysis of the shells (methods run: r²SCAN+rVV10) used 9.9 vCPU-minutes.", "Of these, the runs added for the analysis of the band edges (methods run: r²SCAN+rVV10) used 20 vCPU-minutes.", "A calculation may also rest on runs that weren't added for it."]}}